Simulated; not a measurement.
{"formula": "C13H14OS", "space_group": "P-1", "property": "effective masses", "method": {"name": "r²SCAN+rVV10 without spin–orbit coupling or phonons, as the bare bands' conductivity masses, averaged over each edge's carriers at 300 K", "program": "The DFT code and BoltzTraP2 26.3.1"}, "notes": ["A carrier's mass is the harmonic mean over directions.", "The distance to the next band is the least at one k-point, among the states within 0.1 eV of the edge.", "A density-of-states mass gives the effective density of states at 300 K, and can lie under the conductivity mass where a band isn't parabolic.", "Coordinates of k are in the reciprocal axes of the conventional cell.", "The remaining notes are on the crystal's structure and ground state.", "In a crystal of molecules, the gap in r²SCAN+rVV10 was typically 35 to 45% narrower than by G₀W₀ in our tests."], "caution": "Some of these results are doubtful; see the notes after them.", "values": {"electron_mass_mₑ": 2.7, "electron_masses_by_direction_mₑ": {"at 4° from b": 2.3, "at 11° from the normal to the bc plane": 2.6, "at 16° from c": 3.4}, "electron_density_of_states_mass_mₑ": 2.4, "effective_density_of_conduction_states_at_300_K_per_cm3": 9.1e+19, "conduction_bottom_at": "zone-boundary point k = (0.5, 0.5, 0)", "distance_to_the_next_conduction_band_eV": 0.33, "hole_mass_mₑ": 13, "hole_masses_by_direction_mₑ": {"at 16° from the normal to the ac plane": 9.2, "at 4° from [10−1]": 9.9, "at 8° from [111]": 42}, "hole_density_of_states_mass_mₑ": 11, "effective_density_of_valence_states_at_300_K_per_cm3": 9.7e+20, "valence_top_at": "zone-boundary point k = (0.5, 0, 0)", "distance_to_the_next_valence_band_eV": 0.0}, "structure": {"cell": {"a": 7.49, "b": 8.437, "c": 9.747, "alpha": 81.83, "beta": 75.76, "gamma": 62.47}, "sites": [["C", "2i", 0.0373, 0.2527, 0.4122], ["C", "2i", 0.0585, 0.6674, 0.4422], ["C", "2i", 0.1071, 0.7961, 0.3319], ["C", "2i", 0.194, 0.7196, 0.1845], ["C", "2i", 0.2076, 0.0109, 0.0895], ["C", "2i", 0.2341, 0.8452, 0.0729], ["C", "2i", 0.2334, 0.2857, 0.9835], ["C", "2i", 0.2568, 0.1131, 0.9701], ["C", "2i", 0.2804, 0.3822, 0.8658], ["C", "2i", 0.331, 0.0385, 0.8343], ["C", "2i", 0.3549, 0.8613, 0.8205], ["C", "2i", 0.3531, 0.3085, 0.7315], ["C", "2i", 0.3784, 0.139, 0.7158], ["H", "2i", 0.0335, 0.0785, 0.6691], ["H", "2i", 0.0465, 0.3689, 0.5912], ["H", "2i", 0.0765, 0.3447, 0.3348], ["H", "2i", 0.0691, 0.7784, 0.6249], ["H", "2i", 0.0875, 0.6808, 0.155], ["H", "2i", 0.1792, 0.1294, 0.4154], ["H", "2i", 0.1507, 0.0656, 0.1938], ["H", "2i", 0.1993, 0.543, 0.446], ["H", "2i", 0.1774, 0.3416, 0.0879], ["H", "2i", 0.2167, 0.8295, 0.3625], ["H", "2i", 0.263, 0.5152, 0.8762], ["H", "2i", 0.3375, 0.5958, 0.1839], ["H", "2i", 0.39, 0.3857, 0.64], ["H", "2i", 0.4335, 0.0819, 0.612], ["O", "2i", 0.3067, 0.7737, 0.9415], ["S", "2i", 0.4345, 0.7529, 0.672]], "relaxed_in": "r²SCAN+rVV10", "starting_structure": "a measured one from the Crystallography Open Database"}, "ground_state": {"method": "r²SCAN+rVV10", "program": "dft", "energy_above_hull_meV_per_atom": 139, "magnetic_order": "none"}, "notes_on_the_results": {"notes": ["HSE06 puts the valence top at zone-boundary point k = (0, 0.5, 0.5), so the holes' masses may differ from these.", "The remaining notes are on the crystal's structure and ground state.", "Its volume ends 8% smaller than in the measured structure from which it began. The calculation leaves out thermal and zero-point expansion."], "on_the_method": {"known_error": "We have no test on crystals of molecules or on bands as narrow as its holes', whose masses depend strongly on the functional, and whose real carriers often hop as small polarons."}}, "run_times": {"this_property": ["r²SCAN+rVV10 single point with band energies, 5 runs (58 atoms, 18 k-points): from 5 s (bands at 7 k-points) to 40 s (bands at 320 k-points) on 16 vCPUs, summing to 1.9 min.", "BoltzTraP2, band interpolation and Boltzmann transport (58 atoms, 6 bands, 327 irreducible k-points): 5 s on 4 vCPUs (AMD EPYC).", "Together these used 30 vCPU-minutes."]}}